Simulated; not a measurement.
{"formula": "TaRhPt", "space_group": "Imm2", "property": "relaxed structure and formation energy", "method": {"name": "r²SCAN", "program": "dft", "known_error": "On alloys and other crystals with few anions or none in our tests, it missed measured formation enthalpies by 0.05 eV per atom and volumes by 1.5% on average. Its competing phases and elements may have used any of our builds. Put on one zero, their energies agreed within 0.13 meV per atom in nine of ten, but about one magnetic run in fifty ended in another state."}, "notes": ["A learned potential took the relaxation's first steps, and DFT finished it. No distortion of lower symmetry was looked for, except any that an order of spins or orbitals brings, so the crystal may be unstable against one.", "The values with spin–orbit coupling rest on a further run, with no atom moved. All the others leave it out.", "The hull is built from a list of measured and predicted phases of these elements, in the same method. Most of those were relaxed by a learned potential and then loosely by DFT, which in a few left the potential's cell as it was.", "In our tests the cohesive energies of 22 transition metals missed by 0.4 eV per atom on average, and a compound carries its elements' errors in proportion.", "The states at the Fermi level are averaged over about 0.1 eV.", "The formation energy is relative to bcc Ta, fcc Rh and fcc Pt.", "Our list of phases has no other structure of this formula, so none was compared."], "structure": {"cell": {"a": 2.859, "b": 3.782, "c": 8.569}, "sites": [["Ta", "2a", 0, 0, 0], ["Rh", "2a", 0, 0, 0.3431], ["Pt", "2a", 0, 0, 0.6696]], "relaxed_in": "r²SCAN", "before_relaxation": {"source": "a calculated one from the Alexandria database", "space_group": "Imm2", "cell": {"a": 2.869, "b": 3.83, "c": 8.617}, "sites": [["Ta", "2a", 0, 0, 0], ["Rh", "2a", 0, 0, 0.342], ["Pt", "2a", 0, 0, 0.669]]}}, "values": {"formation_energy_eV_per_atom": -0.656, "energy_above_hull_meV_per_atom": 69, "cohesive_energy_eV_per_atom": 7.01, "band_gap_eV": 0.0, "states_at_fermi_level_per_eV_per_atom": 0.6, "unenhanced_sommerfeld_coefficient_mJ_per_K2_per_mol_of_atoms": 1.43, "density_g_per_cm3": 17.17, "volume_Å3_per_atom": 15.44, "magnetic_order": "none", "formation_energy_with_spin_orbit_eV_per_atom": -0.652, "band_gap_with_spin_orbit_eV": 0.0, "states_at_fermi_level_with_spin_orbit_per_eV_per_atom": 0.62, "dimensions_of_bonding": 3, "is_polar": true, "nearest_neighbours_Å": {"Ta–Rh": 2.73, "Ta–Pt": 2.78}, "neighbours": {"Ta": "5 Rh (4 at 2.73 and 1 at 2.94 Å), 5 Pt (4 at 2.78 and 1 at 2.83 Å) and 2 Ta at 2.86 Å [cuboctahedron]", "Rh": "5 Ta (4 at 2.73 and 1 at 2.94 Å), 5 Pt at 2.80 Å and 2 Rh at 2.86 Å [cuboctahedron]", "Pt": "5 Ta (4 at 2.78 and 1 at 2.83 Å), 5 Rh at 2.80 Å and 2 Pt at 2.86 Å [cuboctahedron]"}, "lowest_mixture_of_other_formulas": [{"formula": "TaPt2", "space_group": "Cmcm", "share_of_atoms": 0.5, "formation_energy_eV_per_atom": -0.817, "structure_is_from": "the Materials Project"}, {"formula": "TaRh2", "space_group": "I4_1/amd", "share_of_atoms": 0.5, "formation_energy_eV_per_atom": -0.633, "structure_is_from": "our own calculations"}], "energy_above_that_mixture_meV_per_atom": 69}, "notes_on_the_results": {"notes": ["No lower state came from starting with parallel or opposed spins."]}, "run_times": {"relaxation_and_ground_state": ["The learned potential PET-MAD, first guess at the structure, which DFT may not use (3 atoms): 12 s on 4 vCPUs (AMD EPYC).", "r²SCAN single point, 12 runs: from 6 s (3 atoms, 200 k-points, spin-polarised) to 31 s (6 atoms, 432 k-points, spin-polarised, light settings) on 4 vCPUs (AMD EPYC), summing to 2.7 min.", "r²SCAN relaxation (3 atoms, 960 k-points, 6 steps): 17 s on 4 vCPUs (AMD EPYC).", "r²SCAN relaxation (3 atoms, 4,608 k-points, 7 steps): 23 s on 16 vCPUs (AMD EPYC).", "r²SCAN single point with band energies (3 atoms, 1,125 k-points, bands at 711 k-points): 11 s on 4 vCPUs (AMD EPYC).", "r²SCAN single point with density of states (3 atoms, 3,087 k-points): 29 s on 4 vCPUs (AMD EPYC).", "r²SCAN+SOC single point with density of states (3 atoms, 3,087 k-points): 23 s on 16 vCPUs (AMD EPYC).", "Together these used 28 vCPU-minutes."]}}